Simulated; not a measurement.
{"property": "migration barrier of a dopant or an impurity", "host": "TiO2", "host_structure": "rutile", "guest": "Al", "defect": "interstitial Al", "charge": 3, "unpaired_electrons": 0, "choice_of_charge": "A rough first look in r²SCAN tried the charges +3 and +1, and set aside +1, for which it had no lowest form that held its carriers. This one was taken as the only one left. It needn't be the stable one at a given Fermi level.", "definition": "The highest point of the lowest path that was found on which the guest can travel without end in at least one direction, counted from the defect's lowest form (a form is a relaxed local minimum), at a fixed charge and spin. As for diffusion in equilibrium, the path needn't pass through that form, though a guest that starts there has to get out of it first. The guest may take a host atom's site while that atom stays beside it (within 3.3 Å for the lowest form, unless the path has a lower one, and about 4.5 Å on the way, or 0.3 Å more in the larger cell). It leaves out the energy to form the defect, and any trapping at others.", "method": "Plane-wave PAW DFT in our DFT code, on the host's r²SCAN lattice, with the supercell fixed and all atoms free. Forms were relaxed from many starts and joined by climbing-image elastic bands, in r²SCAN at 420 eV, in 72 sites with one mean-value k-point. The search then went on from its low forms and hops in 270 sites with one mean-value k-point. In all it took 80 relaxations and 44 bands in r²SCAN. r²SCAN's barrier is from single points on the deciding structures, at 520 eV with 2×2×2 k-points. HSE06's adds to each of those the change from r²SCAN to HSE06 in the 72-site cell, where both relaxed the forms and the bands. HSE06 had no search of its own. The barrier has no spin polarisation. Single points at 420 eV, with the searches' k-points, then tested the lowest form and the highest saddle against r²SCAN's triplet and, if that lay under 2.5 eV above, against a start with opposite spins. Warnings about magnetism can come from those. A charged cell has a uniform background, and no correction, which would nearly cancel in a barrier. There is no zero-point, thermal, spin–orbit or added dispersion term.", "known_errors": "Against measured barriers of interstitials, r²SCAN missed 13 in covalent semiconductors, mostly silicon, by 0.11 eV on average (at worst 0.75 too low); 5 of H, Li and He in TiO₂, SnO₂ and In₂O₃ by 0.42 eV on average (at worst 1.15 too low); and 10 loosely measured ones, most in nitrides, by 0.43 eV on average (at worst 1.15 too low). HSE06 did about as well. None was of a halogen or in HfO₂, ZrO₂ or Al₂O₃, and a measured barrier can include trapping or be along a harder direction. The search can miss a lower form or path. A second one, with other random starts and twice the effort, moved 3 of 97 barriers by over 0.1 eV. VASP, on the same structures, came within 0.02 eV of 18 r²SCAN barriers of closed-shell defects in hosts with a gap, on average, and 0.11 at worst.", "migration_barrier_eV": {"r2SCAN": 0.34, "HSE06": 0.31}, "r2SCAN_barrier_is_for_travel": "along [0 0 1]", "directions": {"about": "These are r²SCAN's as relaxed, and those by extent count from form A. Directions and planes are in the conventional cell, and stand for their equivalents, which together may span more dimensions than one path does. All but the lowest had a lighter search, and so are upper bounds.", "r2SCAN_barriers_by_extent_of_travel_eV": {"along [0 0 1]": 0.34, "in all three dimensions": 1.59}}, "path": {"about": "Structures and energies here are r²SCAN's as relaxed, before the final single points, and energies count from form A. A letter stands for all of a form's copies by symmetry, and a hop may be taken either way. Up to five of the lowest forms are listed, with those on the path. Other atoms than those named may lie well off their sites.", "forms": {"A": {"r2SCAN_energy_eV": 0.0, "is": "Al between the sites. Nearest to the guest are 6 O at 1.77 to 1.96 Å."}, "B": {"r2SCAN_energy_eV": 0.79, "is": "Al 0.3 Å from a site of Ti, with a displaced Ti atom 2.6 Å from it. Nearest to the guest are 5 O at 1.78 to 2.02 Å."}, "C": {"r2SCAN_energy_eV": 0.8, "is": "Al on a site of Ti, with a displaced Ti atom 2.9 Å from it. Nearest to the guest are 5 O at 1.86 to 1.92 Å and 1 O at 2.12 Å."}, "D": {"r2SCAN_energy_eV": 1.03, "is": "Al between the sites, with a displaced Ti atom 3.0 Å from it. Nearest to the guest are 4 O at 1.73 to 1.77 Å."}}, "hops": [{"hop": 1, "between": ["A", "A"], "largest_moves": "Al by 1.5 Å", "r2SCAN_energies_along_it_eV": [0.0, 0.21, 0.34, 0.22, 0.01], "is_the_highest": true}], "a_sequence_of_hops_that_repeats": [1], "at_the_highest_saddle": "Nearest to the guest are 4 O at 1.75 Å."}, "r2SCAN_as_relaxed_by_sites_in_the_supercell_eV": {"72": 0.5, "270": 0.34, "72, for the larger cell's form and saddle": 0.5}, "structures": {"about": "The cells are the host's r²SCAN ones. The atoms are those within 4.5 Å of the guest, in Å from it, as r²SCAN relaxed them. The saddle needn't lie beside the lowest form.", "space_group": "P4_2/mnm (136)", "conventional_cell_ang": [[4.597, 0.0, 0.0], [0.0, 4.597, 0.0], [0.0, 0.0, 2.953]], "supercell_ang": [[13.791, 0.0, 0.0], [0.0, 13.791, 0.0], [0.0, 0.0, 14.767]], "lowest_form": ["Al 0.00 0.00 0.00", "O -0.95 -1.50 0.00", "O 0.95 1.50 0.00", "O -1.24 0.74 -1.32", "O -1.25 0.73 1.32", "O 1.25 -0.74 -1.32", "O 1.25 -0.74 1.32", "Ti -2.66 -0.05 0.00", "Ti 2.66 0.05 0.00", "Ti 0.03 2.51 1.50", "Ti -0.03 -2.51 1.50", "Ti 0.03 2.51 -1.50", "Ti -0.03 -2.51 -1.50", "O -0.92 3.22 0.00", "O 0.92 -3.22 0.00", "O 0.89 1.43 2.94", "O -0.89 -1.43 2.94", "O -0.89 -1.43 -2.94", "O 0.89 1.43 -2.94", "Ti -2.16 0.00 -2.93", "Ti 2.16 0.00 -2.93", "Ti -2.17 0.00 2.93", "Ti 2.17 0.00 2.93", "O -3.24 -0.89 -1.54", "O 3.24 0.89 -1.54", "O -3.24 -0.90 1.54", "O 3.24 0.89 1.54", "O -3.73 1.42 0.00", "O 3.73 -1.42 0.00", "O 1.40 3.75 1.48", "O -1.39 -3.75 1.48", "O -1.40 -3.75 -1.48", "O 1.40 3.75 -1.48", "O -0.94 3.18 2.95", "O 0.94 -3.18 2.95", "O -0.94 3.18 -2.96", "O 0.94 -3.18 -2.96"], "highest_saddle": ["Al 0.00 0.00 0.00", "O -1.36 0.86 0.69", "O 1.36 -0.86 0.69", "O -0.86 -1.36 -0.70", "O 0.86 1.36 -0.70", "O 0.87 1.42 2.15", "O -0.87 -1.42 2.15", "O -1.42 0.87 -2.16", "O 1.42 -0.87 -2.16", "Ti -0.02 2.63 0.78", "Ti 0.02 -2.63 0.78", "Ti 2.62 0.02 -0.79", "Ti -2.63 -0.02 -0.79", "Ti -2.36 0.00 2.25", "Ti 2.36 0.00 2.25", "Ti 0.00 2.36 -2.26", "Ti 0.00 -2.36 -2.26", "O -3.23 -0.90 0.75", "O 3.23 0.90 0.75", "O 0.91 -3.23 -0.76", "O -0.90 3.23 -0.76", "O -1.39 0.88 3.67", "O 1.39 -0.88 3.67", "O 0.88 1.39 -3.68", "O -0.88 -1.39 -3.68", "O 0.92 -3.23 2.26", "O -0.92 3.23 2.26", "O -3.22 -0.92 -2.27", "O 3.23 0.92 -2.27", "O -1.41 -3.75 0.73", "O 1.41 3.75 0.73", "O -3.75 1.41 -0.74", "O 3.75 -1.41 -0.74", "Ti 0.05 2.20 3.66", "Ti -0.05 -2.20 3.66", "Ti -2.20 0.05 -3.67", "Ti 2.20 -0.05 -3.67"]}, "warnings_in_any_run_including_those_set_aside": {"cutoff_below_recommended": "The cutoff of 420 eV is below the recommended 500 eV.", "neb_end_point": "The last end point has a residual force of 0.0671 eV/Å, so the barrier from this end point is underestimated.", "lost_moment": "An atom or the cell lost its initial magnetic moment.", "no_starting_moments": "The calculation may have missed a lower-energy magnetic state."}, "run_times": ["a first look at one charge, with several r²SCAN relaxations side by side, in our DFT code (73 atoms): 108 s on 16 vCPUs (AMD EPYC).", "a stretch of the search, which is many r²SCAN relaxations and elastic bands, in our DFT code, 2 runs (73 to 271 atoms): 3,415 to 6,778 s each on 16 vCPUs (AMD EPYC).", "r²SCAN single point, in our DFT code, 2 runs (73 atoms): 17 to 18 s each on 16 vCPUs (AMD EPYC).", "r²SCAN single point, at the higher cutoff and on the finer mesh, in our DFT code, 2 runs (271 atoms): 304 to 360 s each on 16 vCPUs (AMD EPYC).", "relaxations in r²SCAN and then in HSE06, in our DFT code (73 atoms): 63 s on 16 vCPUs (AMD EPYC).", "elastic bands in r²SCAN and then in HSE06, with their ends' relaxations, in our DFT code (73 atoms): 437 s on 16 vCPUs (AMD EPYC).", "HSE06 single point, in our DFT code (73 atoms): 42 s on 16 vCPUs (AMD EPYC).", "r²SCAN single points that test a closed shell against spin-polarised states, in our DFT code, 3 runs (73 to 271 atoms): 39 to 724 s each on 16 vCPUs (AMD EPYC)."]}